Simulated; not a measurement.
{"formula": "LaNiSi", "space_group": "P2_1/c", "property": "plasma frequency and Fermi velocity", "method": {"name": "r²SCAN", "program": "The DFT code and BoltzTraP2 26.3.1", "known_error": "In our tests on 28 metals, its plasma frequencies missed the measured ones by 13% in the median and were mostly too high, most of all in the magnets Fe and FeSn, at 1.7 and 2.6 times the measured."}, "notes": ["BoltzTraP2 interpolated the bands from 1834 irreducible k-points. The sums over the Fermi surface are at 300 K, without spin–orbit coupling. The plasma frequency is Drude's, unscreened. All electrons are taken to have one mean free path λ, which isn't calculated. Correlations that make electrons heavier are left out."], "structure": {"cell": {"a": 6.088, "b": 6.27, "c": 7.436, "beta": 121.65}, "sites": [["La", "4e", 0.1951, 0.1357, 0.3968], ["Ni", "4e", 0.3874, 0.6027, 0.3282], ["Si", "4e", 0.3001, 0.6473, 0.5872]], "relaxed_in": "r²SCAN", "starting_structure": "a calculated one from the Alexandria database"}, "values": {"plasma_frequency_eV": 2.56, "rms_fermi_velocity_1e5_m_per_s": 2.69, "resistivity_times_mean_free_path_1e-16_ohm_m2": 21.9, "lowest_plasma_frequency_eV": 2.26, "highest_plasma_frequency_eV": 2.9, "resistivity_times_mean_free_path_along_best_axis_1e-16_ohm_m2": 17.4, "resistivity_times_mean_free_path_along_worst_axis_1e-16_ohm_m2": 27.7}, "ground_state": {"method": "r²SCAN", "program": "dft", "energy_above_hull_meV_per_atom": 0, "magnetic_order": "none"}, "notes_on_the_results": {"notes": ["The plasma frequency is 2.90 eV at 8° from the normal to the ab plane, 2.47 at 8° from a and 2.26 along b, with a root mean square of 2.56. On their own k-mesh, these sums have 0.70 states per eV and atom at the Fermi level.", "The resistivity times λ is 17.4 × 10⁻¹⁶ Ω m² at 11° from the normal to the ab plane, 23.0 at 11° from a and 27.7 along b, with a harmonic mean of 21.9."]}, "run_times": {"this_property": ["r²SCAN single point with band energies, 8 runs (12 atoms, 192 k-points): from 21 s (bands at 684 k-points) to 96 s (bands at 320 k-points) on 16 vCPUs, summing to 6.2 min.", "BoltzTraP2, band interpolation and Boltzmann transport, 4 runs (12 atoms, 6 bands): from 3 s (102 irreducible k-points) to 14 s (1,834 irreducible k-points) on 4 vCPUs (AMD EPYC), summing to 24 s.", "Together these used 1.7 vCPU-hours."]}}